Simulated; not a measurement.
{"formula": "Ca2P2S6", "space_group": "P2_1/c", "property": "phonon spectrum", "method": {"name": "harmonic phonons by finite displacements in r²SCAN", "program": "The DFT code for the forces and phonopy 4.13 for the interpolation, with our own scripts for the force constants and sums", "known_error": "In our tests of r²SCAN on insulators without moments, the highest optical frequency at Γ, without any longitudinal shift, was typically 1.3% from the measured one (91 crystals) and the entropy at 298 K 1.2% (62), with nine in ten within about 6 and 4%, but one soft polar mode was 30% too low."}, "notes": ["The force constants are from frozen waves at 8 distinct wavevectors, on a superlattice that is at least 13 Å across.", "The LO–TO splitting is from Born charges and ε∞ found by perturbation theory with r²SCAN.", "The optical frequencies at Γ are without the shift of the longitudinal modes.", "The sums over the modes are given whether or not the crystal survives to each temperature, and leave out anharmonicity and thermal expansion.", "An instability between the calculated wavevectors could be missed, as could a weak one to a uniform strain.", "The Debye temperature is that of a Debye spectrum with the same mean frequency, and can lie far from the usual one, which rests on the sound waves.", "The dispersion's lines are in the reciprocal axes of the conventional cell, and run from Γ up to the wave that doubles the primitive cell. A point with * is interpolated, which is least sure for the lowest branches, and can make a real mode imaginary. At ζ = 0 the longitudinal modes have their shift for that direction.", "Wavevectors q are in the reciprocal axes of the conventional cell.", "The remaining notes are on the crystal's structure and ground state.", "The gap in r²SCAN is typically 20 to 30% too narrow, by our tests."], "values": {"has_imaginary_modes": false, "highest_frequency_cm-1": 625, "optical_frequencies_at_gamma_cm-1": [69, 76, 91, 96, 101, 105, 111, 115, 122, 126, 128, 131, 133, 140, 142, 144, 146, 149, 157, 162, 162, 165, 178, 178, 184, 194, 195, 199, 202, 214, 224, 227, 230, 231, 241, 251, 256, 265, 267, 277, 280, 290, 299, 387, 389, 447, 449, 560, 561, 577, 579, 587, 592, 594, 608, 609, 609], "highest_longitudinal_frequency_at_gamma_cm-1": 625, "frequencies_at_zone_boundary_cm-1": {"q = (0, 0, 1/2)": [49, 49, 57, 57, 77, 77, 89, 89, 107, 107, 110, 110, 130, 130, 138, 138, 141, 141, 146, 146, 157, 157, 168, 168, 172, 172, 189, 189, 195, 195, 202, 202, 220, 220, 227, 227, 239, 239, 254, 254, 269, 269, 277, 277, 298, 298, 388, 388, 450, 450, 560, 560, 581, 581, 586, 586, 599, 599, 621, 621], "q = (0, 1/2, 1/2)": [54, 54, 71, 71, 76, 76, 93, 93, 110, 110, 116, 116, 122, 122, 130, 130, 141, 141, 148, 148, 155, 155, 159, 159, 174, 174, 182, 182, 195, 195, 208, 208, 213, 213, 235, 235, 237, 237, 255, 255, 266, 266, 274, 274, 299, 299, 388, 388, 449, 449, 559, 559, 584, 584, 586, 586, 600, 600, 619, 619], "q = (1/2, 0, 0)": [59, 61, 71, 77, 82, 92, 93, 98, 99, 101, 112, 114, 115, 119, 121, 128, 137, 145, 147, 147, 152, 155, 156, 169, 169, 174, 181, 183, 199, 202, 203, 208, 216, 224, 233, 241, 243, 243, 250, 257, 270, 272, 272, 274, 290, 302, 386, 389, 446, 448, 560, 564, 577, 588, 590, 593, 599, 603, 613, 616], "q = (0, 1/2, 0)": [62, 62, 70, 70, 86, 86, 94, 94, 101, 101, 108, 108, 116, 116, 130, 130, 138, 138, 146, 146, 160, 160, 167, 167, 174, 174, 184, 184, 193, 193, 208, 208, 215, 215, 230, 230, 236, 236, 254, 254, 267, 267, 275, 275, 302, 302, 388, 388, 451, 451, 559, 559, 579, 579, 593, 593, 600, 600, 617, 617], "q = (1/2, 1/2, 1/2)": [66, 66, 75, 75, 83, 83, 89, 89, 103, 103, 116, 116, 120, 120, 124, 124, 124, 124, 145, 145, 146, 146, 170, 170, 189, 189, 191, 191, 197, 197, 210, 210, 215, 215, 232, 232, 246, 246, 253, 253, 270, 270, 272, 272, 296, 296, 388, 388, 448, 448, 562, 562, 585, 585, 599, 599, 601, 601, 609, 609], "q = (1/2, 0, 1/2)": [66, 66, 72, 72, 83, 83, 96, 96, 97, 97, 116, 116, 122, 122, 125, 125, 135, 135, 143, 143, 149, 149, 167, 167, 179, 179, 184, 184, 198, 198, 204, 204, 219, 219, 233, 233, 247, 247, 255, 255, 271, 271, 273, 273, 297, 297, 387, 387, 447, 447, 563, 563, 584, 584, 593, 593, 607, 607, 608, 608], "q = (1/2, 1/2, 0)": [66, 66, 80, 80, 87, 87, 92, 92, 99, 99, 105, 105, 113, 113, 126, 126, 133, 133, 142, 142, 151, 151, 168, 168, 184, 184, 195, 195, 197, 197, 209, 209, 218, 218, 230, 230, 245, 245, 254, 254, 269, 269, 270, 270, 297, 297, 388, 388, 448, 448, 561, 561, 581, 581, 595, 595, 604, 604, 611, 611]}, "dispersion_cm-1": {"(ζ, 0, 0)": {"ζ = 0": [0, 0, 0, 69, 76, 93, 96, 101, 105, 111, 115, 123, 126, 128, 133, 140, 142, 143, 144, 147, 149, 157, 161, 165, 177, 178, 178, 192, 194, 195, 199, 202, 214, 224, 227, 231, 231, 245, 251, 257, 265, 267, 277, 280, 299, 305, 387, 389, 447, 453, 560, 561, 577, 587, 589, 592, 594, 608, 609, 617], "ζ = 1/4*": [27, 46, 68, 69, 81, 84, 94, 98, 106, 107, 110, 114, 119, 124, 125, 138, 139, 144, 145, 147, 150, 155, 158, 162, 176, 178, 181, 187, 197, 198, 202, 203, 219, 221, 229, 232, 239, 246, 251, 256, 267, 270, 275, 276, 294, 303, 387, 389, 447, 451, 560, 562, 577, 586, 592, 593, 596, 605, 613, 616], "ζ = 1/2": [59, 61, 71, 77, 82, 92, 93, 98, 99, 101, 112, 114, 115, 119, 121, 128, 137, 145, 147, 147, 152, 155, 156, 169, 169, 174, 181, 183, 199, 202, 203, 208, 216, 224, 233, 241, 243, 243, 250, 257, 270, 272, 272, 274, 290, 302, 386, 389, 446, 448, 560, 564, 577, 588, 590, 593, 599, 603, 613, 616]}, "(0, ζ, 0)": {"ζ = 0": [0, 0, 0, 70, 76, 91, 96, 101, 105, 111, 115, 122, 126, 128, 131, 133, 140, 142, 144, 146, 157, 158, 162, 165, 166, 177, 184, 192, 194, 199, 199, 202, 214, 224, 227, 231, 232, 241, 252, 256, 265, 267, 277, 280, 290, 318, 387, 389, 449, 454, 560, 561, 577, 579, 587, 594, 597, 609, 609, 619], "ζ = 1/4*": [34, 37, 53, 74, 82, 90, 93, 93, 104, 111, 113, 116, 117, 122, 128, 135, 137, 139, 143, 151, 158, 160, 163, 165, 170, 177, 184, 190, 194, 199, 200, 205, 215, 220, 228, 229, 234, 239, 251, 257, 266, 267, 276, 278, 293, 313, 387, 389, 450, 453, 559, 560, 578, 579, 589, 596, 596, 605, 613, 619], "ζ = 1/2": [62, 62, 70, 70, 86, 86, 94, 94, 101, 101, 108, 108, 116, 116, 130, 130, 138, 138, 146, 146, 160, 160, 167, 167, 174, 174, 184, 184, 193, 193, 208, 208, 215, 215, 230, 230, 236, 236, 254, 254, 267, 267, 275, 275, 302, 302, 388, 388, 451, 451, 559, 559, 579, 579, 593, 593, 600, 600, 617, 617]}, "(0, 0, ζ)": {"ζ = 0": [0, 0, 0, 69, 76, 91, 96, 101, 105, 111, 115, 124, 126, 128, 133, 140, 142, 144, 144, 149, 157, 161, 161, 165, 174, 177, 178, 189, 194, 195, 202, 204, 214, 224, 227, 231, 231, 242, 251, 260, 265, 267, 277, 280, 296, 299, 387, 389, 447, 453, 560, 561, 577, 580, 587, 592, 594, 608, 609, 625], "ζ = 1/4*": [27, 30, 41, 64, 79, 81, 96, 97, 105, 110, 112, 117, 127, 129, 134, 140, 142, 145, 145, 146, 157, 159, 165, 167, 173, 173, 185, 189, 195, 195, 201, 203, 216, 222, 227, 228, 235, 241, 252, 257, 267, 267, 276, 279, 297, 299, 387, 389, 448, 452, 560, 561, 578, 582, 585, 591, 596, 603, 616, 624], "ζ = 1/2": [49, 49, 57, 57, 77, 77, 89, 89, 107, 107, 110, 110, 130, 130, 138, 138, 141, 141, 146, 146, 157, 157, 168, 168, 172, 172, 189, 189, 195, 195, 202, 202, 220, 220, 227, 227, 239, 239, 254, 254, 269, 269, 277, 277, 298, 298, 388, 388, 450, 450, 560, 560, 581, 581, 586, 586, 599, 599, 621, 621]}}, "density_of_states": {"bin_width_cm-1": 40, "percent_of_modes": [1, 6, 15, 15, 13, 11, 12, 3, 0, 3, 0, 3, 0, 1, 10, 5]}, "mean_frequency_cm-1": 257, "mean_frequency_by_element_cm-1": {"Ca": 144, "P": 421, "S": 240}, "debye_temperature_of_the_mean_frequency_K": 493, "widest_gap_cm-1": 105, "branch_groups": [{"branches": 44, "range_cm-1": [0, 280], "kinetic_energy_percent": {"S": 64, "Ca": 27}}, {"branches": 2, "range_cm-1": [290, 318], "kinetic_energy_percent": {"S": 60, "P": 35}}, {"branches": 2, "range_cm-1": [386, 389], "kinetic_energy_percent": {"S": 82, "P": 18}}, {"branches": 2, "range_cm-1": [446, 454], "kinetic_energy_percent": {"S": 77, "P": 22}}, {"branches": 2, "range_cm-1": [559, 564], "kinetic_energy_percent": {"P": 75, "S": 25}}, {"branches": 8, "range_cm-1": [577, 625], "kinetic_energy_percent": {"P": 64, "S": 36}}], "zero_point_energy_meV_per_atom": 47.8, "vibrational_free_energy_meV_per_atom": {"50 K": 47, "100 K": 45, "200 K": 30, "298 K": 7, "600 K": -105, "1000 K": -312}, "vibrational_entropy_J_per_K_mol_atoms": {"50 K": 2.4, "100 K": 8.3, "200 K": 19.1, "298 K": 27.1, "600 K": 43.0, "1000 K": 55.4}, "isochoric_heat_capacity_J_per_K_mol_atoms": {"50 K": 5.2, "100 K": 12.1, "200 K": 18.6, "298 K": 21.3, "600 K": 23.9, "1000 K": 24.5}, "isochoric_specific_heat_at_298_K_J_per_g_K": 0.638, "mean_on_site_force_constant_N_per_m": {"Ca": 56, "P": 398, "S": 149}, "rms_displacement_along_one_axis_at_298_K_Å": {"Ca": 0.124, "P": 0.095, "S": 0.113}, "rms_displacement_along_one_axis_at_0_K_Å": {"Ca": 0.059, "P": 0.047, "S": 0.056}, "rms_displacement_by_axis_at_298_K_Å": {"Ca": {"a": 0.123, "b": 0.113, "c": 0.13}, "P": {"a": 0.096, "b": 0.093, "c": 0.1}, "S": {"a": 0.114, "b": 0.112, "c": 0.116}}}, "structure": {"cell": {"a": 6.575, "b": 7.316, "c": 11.135, "beta": 124.07}, "sites": [["Ca", "4e", 0.2134, 0.1193, 0.2525], ["P", "4e", 0.1351, 0.6087, 0.0659], ["S", "4e", 0.0797, 0.1937, 0.9324], ["S", "4e", 0.2748, 0.6933, 0.9531], ["S", "4e", 0.3832, 0.0067, 0.7592]], "relaxed_in": "r²SCAN", "starting_structure": "a calculated one from the Materials Project"}, "ground_state": {"method": "r²SCAN", "program": "dft", "energy_above_hull_meV_per_atom": 0, "magnetic_order": "none"}, "notes_on_the_results": {"notes": ["The zone's boundary is listed only where a wave doubles the cell. The softest mode there has 56% of its kinetic energy on S, 27% on Ca and 17% on P, and moves the atoms mostly along a."]}, "run_times": {"this_property": ["r²SCAN single point, 33 runs (20 atoms, 32 k-points): 20 to 40 s each on 4 vCPUs (AMD EPYC), summing to 16 min.", "r²SCAN single point, 106 runs (40 atoms, 16 k-points): 10 to 36 s each on 16 vCPUs, summing to 33 min.", "r²SCAN DFPT permittivity and Born charges with their ground state (20 atoms, 24 k-points, further k-points of its own for the field's response): 18 s on 16 vCPUs (AMD EPYC).", "phonopy, phonon spectrum and thermal properties from given force constants (20 atoms): 4 s on 4 vCPUs (AMD EPYC).", "phonopy, phonon density of states from given force constants (20 atoms): 3 s on 4 vCPUs (AMD EPYC).", "phonopy, phonon dispersion from given force constants (20 atoms): 2 s on 4 vCPUs (AMD EPYC).", "Together these used 9.9 vCPU-hours."]}}